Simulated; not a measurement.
{"formula": "Hf3TaN", "space_group": "Pmn2_1", "property": "relaxed structure and formation energy", "method": {"name": "r²SCAN", "program": "dft", "known_error": "On compounds other than oxides and halides in our tests, it missed measured formation enthalpies by 0.06 eV per atom and volumes by 1.6% on average. Its competing phases and elements may have used any of our builds. Put on one zero, their energies agreed within 0.13 meV per atom in nine of ten, but about one magnetic run in fifty ended in another state."}, "notes": ["A learned potential took the relaxation's first steps, and DFT finished it. No distortion of lower symmetry was looked for, except any that an order of spins or orbitals brings, so the crystal may be unstable against one.", "The values with spin–orbit coupling rest on a further run, with no atom moved. All the others leave it out.", "The hull is built from a list of measured and predicted phases of these elements, in the same method. Most of those were relaxed by a learned potential and then loosely by DFT, which in a few left the potential's cell as it was.", "In our tests the cohesive energies of 22 transition metals missed by 0.4 eV per atom on average, and a compound carries its elements' errors in proportion.", "The states at the Fermi level are averaged over about 0.1 eV.", "A label such as Hf1 counts that element's sites, in the structure's order.", "The formation energy is relative to hcp Hf, bcc Ta and N₂ molecules.", "Our list of phases has no other structure of this formula, so none was compared."], "values": {"formation_energy_eV_per_atom": -0.75, "energy_above_hull_meV_per_atom": 93, "cohesive_energy_eV_per_atom": 7.12, "band_gap_eV": 0.0, "states_at_fermi_level_per_eV_per_atom": 0.58, "unenhanced_sommerfeld_coefficient_mJ_per_K2_per_mol_of_atoms": 1.36, "density_g_per_cm3": 13.8, "volume_Å3_per_atom": 17.57, "magnetic_order": "none", "formation_energy_with_spin_orbit_eV_per_atom": -0.754, "band_gap_with_spin_orbit_eV": 0.0, "states_at_fermi_level_with_spin_orbit_per_eV_per_atom": 0.59, "dimensions_of_bonding": 3, "is_polar": true, "nearest_neighbours_Å": {"Ta–N": 2.15, "Hf–N": 2.22}, "neighbours": {"Hf1": "1 N at 2.22 Å, 4 Ta (1 at 3.12 and 3 at 3.20 Å) and 8 Hf at 3.12 to 3.15 Å", "Hf2": "2 N at 2.23 Å (132° apart), 4 Ta at 3.05 to 3.22 Å and 8 Hf at 3.11 to 3.22 Å", "Ta": "1 N at 2.15 Å and 12 Hf at 3.05 to 3.22 Å", "N": "1 Ta at 2.15 Å and 5 Hf (1 at 2.22 and 4 at 2.23 Å) [NTaHf₅ octahedron]"}, "lowest_mixture_of_other_formulas": [{"formula": "Hf3N", "space_group": "P6_322", "share_of_atoms": 0.8, "formation_energy_eV_per_atom": -1.051, "structure_is_from": "Alexandria"}, {"formula": "Ta", "space_group": "P-42_1m", "share_of_atoms": 0.2, "formation_energy_eV_per_atom": -0.01, "lies_below_the_elements_reference": true, "structure_is_from": "the Materials Project"}], "energy_above_that_mixture_meV_per_atom": 93}, "structure": {"cell": {"a": 6.399, "b": 5.421, "c": 5.066}, "sites": [["Hf", "2a", 0, 0.168, 0], ["Hf", "4b", 0.2487, 0.6659, 0.0023], ["Ta", "2a", 0, 0.8189, 0.4902], ["N", "2a", 0, 0.5036, 0.7482]], "relaxed_in": "r²SCAN", "before_relaxation": {"source": "a calculated one from the Alexandria database", "space_group": "Pmn2_1", "cell": {"a": 6.4, "b": 5.452, "c": 5.088}, "sites": [["Hf", "2a", 0, 0.1671, 0], ["Hf", "4b", 0.2488, 0.6647, 0.0034], ["Ta", "2a", 0, 0.82, 0.4938], ["N", "2a", 0, 0.5025, 0.7503]]}}, "notes_on_the_results": {"notes": ["No lower state came from starting with parallel spins."]}, "run_times": {"relaxation_and_ground_state": ["The learned potential PET-MAD, first guess at the structure, which DFT may not use (10 atoms): 14 s on 4 vCPUs (Intel Xeon).", "r²SCAN single point, 5 runs (10 atoms): from 27 s (200 k-points, light settings) to 65 s (504 k-points) on 4 vCPUs (AMD EPYC), summing to 3.5 min.", "r²SCAN relaxation (10 atoms, 240 k-points, 5 steps): 19 s on 16 vCPUs (AMD EPYC).", "r²SCAN single point with band energies (10 atoms, 240 k-points, bands at 240 k-points): 24 s on 16 vCPUs (AMD EPYC).", "r²SCAN single point with density of states (10 atoms, 108 k-points, 864-point k-mesh for the density of states): 14 s on 16 vCPUs (AMD EPYC).", "r²SCAN+SOC single point with density of states (10 atoms, 108 k-points, 864-point k-mesh for the density of states): 49 s on 16 vCPUs (AMD EPYC).", "Together these used 43 vCPU-minutes."]}}